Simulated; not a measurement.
{"formula": "TaRh3", "space_group": "Pm-3m", "property": "relaxed structure and ground state", "method": {"name": "r²SCAN+D4", "program": "dft", "in_general": "The crystal is relaxed with density functional theory in a plane-wave PAW code, using r²SCAN+D4, with spin. That is r²SCAN, a meta-GGA functional, with the D4 correction for dispersion forces. DFT starts from a learned potential's guess (PET-MAD or PET-OMat) where that lies near the starting structure, and from the starting structure too where the guess goes far. A few collinear magnetic orders are tried wherever a moment survives, and the relaxation keeps the starting symmetry unless such an order lowers it. All this is at 0 K, for perfectly ordered crystals, without zero-point energy, spin–orbit coupling or a Hubbard U. D4 adds an attraction between pairs of atoms, whose strength goes by their elements, their numbers of neighbours and their estimated charges, and a term for triples. For many elements the pairs' strength can change abruptly with the number of neighbours, which put steps of up to 40 meV per atom in the energies of their measured crystals as we scaled the cells. Such steps turned up with Be, Na, Mg, K, Ca, Cr, Mn, Fe, Co, Ni, Rb, Sr, Tc, Ru, Pd, In, Sn, Cs, Ba, Eu, Re, Os, Tl and Pb, though seldom with some of them. Smaller ones, of up to about 7 meV per atom, also turned up with some of the other elements, most often Mo and W."}, "structure": {"cell": {"a": 3.854}, "sites": [["Ta", "1a", 0, 0, 0], ["Rh", "3c", 0, 0.5, 0.5]], "relaxed_in": "r²SCAN+D4", "starting_structure": "a measured one from the Crystallography Open Database", "before_relaxation": {"space_group": "Pm-3m", "cell": {"a": 3.86}, "sites": [["Ta", "1a", 0, 0, 0], ["Rh", "3c", 0, 0.5, 0.5]]}}, "values": {"volume_Å3_per_atom": 14.32, "density_g_per_cm3": 14.2, "formation_energy_eV_per_atom": -0.64, "band_gap_eV": 0.0, "magnetic_order": "none"}, "measured": ["Measured at an unlisted temperature: a = 3.860 Å (Transactions of the American Institute of Mining, Metallurgical and Petroleum Engineers 215, 976, 1959; COD 1537859). The relaxed volume is 0.5% smaller."], "notes_on_the_results": {"notes": ["Relaxed TaRh₃: space group Pm-3m, 4 atoms in the primitive cell, 14.32 Å³ per atom, 14.20 g/cm³", "Neighbours: Ta has 12 Rh at 2.73 Å [cuboctahedron]. Rh has 4 Ta at 2.73 Å and 8 Rh at 2.73 Å [cuboctahedron]. The shortest Ta–Ta distance is 3.85 Å.", "Formation energy: −0.640 eV per atom, from bcc Ta (space group Im-3m) and fcc Rh (space group Fm-3m).", "Magnetism: no moments. No lower state came from starting with parallel spins.", "Band gap (r²SCAN+D4): none, so it is a metal. The density of states at the Fermi level, averaged over about 0.1 eV, is 0.46 per eV per atom."]}, "run_times": {"this_calculation": ["r²SCAN+D4 single point, 4 runs (4 atoms): from 4 s to 5 s (both of those: 9×9×9 k-mesh, spin-polarised, light settings) on 4 vCPUs, summing to 18 s.", "r²SCAN+D4 relaxation, 2 runs (4 atoms): 7 s (686 k-points, 6 steps) and 13 s (3,456 k-points, 4 steps) on 4 vCPUs (Intel Xeon).", "r²SCAN+D4 single point with band energies (4 atoms, 686 k-points, bands at 140 k-points): 8 s on 4 vCPUs (Intel Xeon).", "Together these used 3.1 vCPU-minutes."]}}